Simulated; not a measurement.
{"formula": "La4Mn3TiO12", "space_group": "P-1", "property": "magnetic ordering temperature, exchange couplings and magnons", "method": {"name": "r²SCAN+U (U = 1.7 eV on Mn and 1.4 eV on Ti) fit to collinear orders' energies, with a classical Monte Carlo", "program": "The DFT code and UppASD 6.0.2", "known_error": "On oxides and fluorides with a U it was mostly too low, and came within a quarter of the measured ordering temperature for 7 of 9 in our first test but only 1 of 11 in a second, where it gave 0.1 to 2 times the measured one, and it was far too high for a ferromagnetic iodide."}, "notes": ["The couplings are from the energies of collinear orders, with the relaxed crystal held. 25 runs were made, in cells of up to 40 atoms. The k-meshes have 36 to 72 points.", "The Curie–Weiss temperature is much rougher than an ordering temperature, and can have the wrong sign where couplings compete.", "A coupling's neighbours are the number of such pairs that an atom of its first site has, on average.", "With a U the couplings and magnons may still be too strong. Classical spins order too low, which can hide that in the temperature.", "An element's sites are numbered as they come in the structure.", "The remaining notes are on the crystal's structure and ground state.", "In our tests on oxides, the gap in r²SCAN with a U missed measured ones by 0.5 eV on average, and was about as often too wide as too narrow.", "r²SCAN+U can choose the wrong magnetic order, or give one to a crystal that really has none."], "caution": "Some of these results are doubtful; see the notes after them.", "structure": {"cell": {"a": 5.575, "b": 5.716, "c": 7.865, "alpha": 90.49, "beta": 90.17, "gamma": 89.68}, "sites": [["La", "2i", 0.0112, 0.5487, 0.7527], ["La", "2i", 0.4938, 0.0428, 0.7544], ["Mn", "1a", 0, 0, 0], ["Mn", "1b", 0, 0, 0.5], ["Mn", "1e", 0.5, 0.5, 0], ["Ti", "1h", 0.5, 0.5, 0.5], ["O", "2i", 0.0794, 0.0195, 0.2402], ["O", "2i", 0.2182, 0.3068, 0.5425], ["O", "2i", 0.2275, 0.3059, 0.9574], ["O", "2i", 0.282, 0.7997, 0.9577], ["O", "2i", 0.3074, 0.7824, 0.546], ["O", "2i", 0.4154, 0.5214, 0.2555]], "relaxed_in": "r²SCAN+U (U = 1.7 eV on Mn and 1.4 eV on Ti)", "starting_structure": "a guess, made by putting other elements into another crystal's structure, and relaxing or resizing it with learned potentials"}, "values": {"curie_temperature_K": 195, "mean_field_temperature_K": 402, "curie_weiss_temperature_K": 329, "model_keeps_the_order": true, "magnon_bandwidth_meV": 115, "spin_wave_stiffness_meV_Å2": 76, "exchange_stiffness_pJ_per_m": 1.6, "mean_spins_with_what_they_induce_μB": {"Mn1": 4.0, "Mn2": 5.0, "Mn3": 4.0}, "chief_couplings": [{"pair": "Mn1–Mn2", "distance_Å": 3.93, "neighbours": 2, "J_meV": 27.5}, {"pair": "Mn1–Mn3", "distance_Å": 3.98, "neighbours": 2, "J_meV": 15.1}, {"pair": "Mn1–Mn3", "distance_Å": 4.0, "neighbours": 2, "J_meV": 32.4}, {"pair": "Mn2–Mn3", "distance_Å": 5.61, "neighbours": 2, "J_meV": -1.4}, {"pair": "Mn1–Mn1", "distance_Å": 7.87, "neighbours": 2, "J_meV": -8.7}]}, "ground_state": {"method": "r²SCAN+U", "program": "dft", "energy_above_hull_meV_per_atom": 0, "magnetic_order": "ferromagnetic"}, "notes_on_the_results": {"notes": ["They are fitted to E = −Σ J e·e over pairs of unit vectors, so a positive J favours parallel spins. There are 16 couplings, out to 7.9 Å, which take in those of longer bonds. Of the couplings, 11 are too small to tell from none, and taken as none. The fit has no separate term for 2 bonds within that reach. The fit misses the energies by 1.5 meV per spin, where those energies span 100 meV per spin. With only 7 of the couplings it misses by 2.6, so the others may be standing in for something else, and the results are rough.", "All of one atom's couplings add up to: Mn1 +133, Mn2 +52.2, Mn3 +92.1 meV.", "In the model this order is stable against every small turn, so no spiral, canting or other order lies lower.", "The magnons are from linear spin-wave theory without anisotropy. Their stiffness is the geometric mean of three principal values that run from 40 to 160 meV Å².", "With the same couplings, quantum spins that all had one S would have mean-field and Curie–Weiss temperatures (S + 1)/S times as large as these classical ones. But the model's moments differ in size, and if the real spins do too, no such factor holds."]}, "run_times": {"this_property": ["r²SCAN+U single point, 25 runs (spin-polarised): from 16 s (20 atoms, 72 k-points) to 78 s (40 atoms, 36 k-points) on 16 vCPUs (AMD EPYC), summing to 19 min.", "UppASD, classical Heisenberg Monte Carlo temperature scan with the model's ground state and spin waves (3 spins and 9 couplings per cell, supercells of some thousands of spins): 14 s on 16 vCPUs (Intel Xeon).", "Together these used 5.0 vCPU-hours."]}}